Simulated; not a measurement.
{"formula": "HgCdO2", "space_group": "C2/m", "property": "self-trapping of a carrier as a small polaron", "of": {"carrier": "electron"}, "method": {"name": "r²SCAN supercell at one k-point, searched from several distortions in PBEsol, with the carrier's self-interaction avoided by taking its energy from an orbital of the distorted, neutral cell and its forces from a run with a twentieth of it", "program": "VASP 6.6.1, with our DFT code for the permittivities", "known_error": "In 34 cases in oxides and halides, of which only three were free holes, it agreed with measurement on whether a carrier traps itself."}, "notes": ["A starting distortion around a single atom was calculated for Hg and Cd, and for no other element.", "The values leave out spin–orbit coupling.", "The remaining notes are on the crystal's structure and ground state.", "The gap of an oxide of Zn, Cd, In or tetravalent Sn in r²SCAN is often half the real one."], "caution": "Some of these results are doubtful; see the notes after them.", "values": {"trapping_energy_eV": 0.0}, "structure": {"cell": {"a": 6.036, "b": 3.473, "c": 6.241, "beta": 99.71}, "sites": [["Hg", "2a", 0, 0, 0], ["Cd", "2d", 0, 0.5, 0.5], ["O", "4i", 0.1336, 0, 0.3123]], "relaxed_in": "r²SCAN", "starting_structure": "a calculated one from the Materials Project"}, "ground_state": {"method": "r²SCAN", "program": "our DFT code", "energy_above_hull_meV_per_atom": 0, "magnetic_order": "none"}, "notes_on_the_results": {"notes": ["The perfect crystal gains by a distortion that a defect or a carrier set off in another calculation, so it is probably unstable at 0 K, and these numbers are for the undistorted form.", "The supercell has 64 atoms, and its images lie 10.5 Å apart. In that cell, at one mean-value k-point, away from Γ, VASP relaxed three starting distortions with PBEsol, in which none bound the electron, and then the likeliest of them with r²SCAN. In r²SCAN, at that k-point, the undistorted cell's lowest empty orbital is 45% on O, 34% on Hg and 21% on Cd, counting only what lies within spheres about the atoms, which would miss much of it if it is s-like.", "No self-trapped electron was found. From the likeliest starting structure it spread too far to count as localised in both functionals, even when the forces that it exerts on the atoms were artificially increased. So the trapping energy is given as 0. A large polaron, wider than the cell, isn't ruled out."]}, "run_times": {"this_property": ["Our DFT code, r²SCAN single point (4 atoms, 147 k-points): 7 s on 4 vCPUs (AMD EPYC).", "Our DFT code, r²SCAN DFPT Γ-point phonons, permittivity and Born charges with their ground state (4 atoms, 324 k-points, further k-points of its own for the field's response): 33 s on 16 vCPUs (Intel Xeon)."]}}